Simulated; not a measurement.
{"step": "C2H5* → CH3* + CH2*", "face": "D0₂₃-ZrAl₃(110)", "about": "Part of a network of reactions for the thermal atomic layer deposition of ZrAl3 on itself. The slab was cut from the crystal at rev-vdW-DF2's lattice (a = 4.007, c = 17.296 Å), and is 8.6 Å thick, with its lowest 57% of atoms held and Al outermost. In rev-vdW-DF2 it had the lowest surface energy of 26 endings of 5 low-index faces that aren't polar, each in its smallest cell, at chemical potentials midway between those of the film's equilibria with its two neighbouring solids. In rev-vdW-DF2's tests of this slab with Cl, CO and an adatom, a finer k-mesh than the energies' moved an energy of adsorption by up to 0.03 eV (1.9%), a wider cell (where the site was the same) by 0.01 eV (0.7%), and more held layers by 0.05 eV (3.6%), where the percentages are of those energies' mean size. The film is taken to be this form of the crystal, though it may grow in another, or be amorphous.", "method": "Plane-wave PAW DFT in our DFT code. rev-vdW-DF2 made the structures and vibrations, from starts that learned potentials proposed, and r²SCAN+rVV10, optB88-vdW and RPBE are single points on those structures. optB88-vdW is close kin to rev-vdW-DF2, so their agreement shows little, and RPBE has no dispersion, so it binds large fragments too weakly. A star marks what is adsorbed. Each fragment is alone in its cell on a clean face, where a film that grows is crowded and rough. Energies are electronic, with no zero-point energy unless they say so. The slab is Al66Zr18, with its lowest 48 atoms held, in a cell of 1.47 nm² by 25 Å, with a dipole correction. Its k-mesh is 2×2 shifted for structures and 3×3 shifted for energies, which are extrapolated from a Gaussian smearing of 0.2 eV. Each energy had a search for lower electronic states. rev-vdW-DF2's also tested for a magnet, and the other methods have spin only where it found one. Wavenumbers are with the slab held still, so by the reduced mass the stretch of a bond to one of its atoms is too low, by up to about half where that atom is much the lighter. Reactants and products are each at their lowest found, and apart, from runs that aren't among those timed here. Atoms count as bonded within 1.22 times the sum of their covalent radii plus 0.1 Å, and hollows of different stacking aren't told apart.", "search": "The learned potential PET-MAD began 18 scans and 40 guesses with the bonds half made, and refined the lowest, which it also tried at 24 other places. Another learned potential climbed from 32 copies of the lowest tops. DFT tried 3 of the lowest paths, and a lower one may exist. Moves between sites and conformers are taken to be faster than the step. One calculator jumped between all these structures, which is the likely cause of any warning on its trajectory's energy.", "known_errors": ["Against 15 barriers of small molecules on Ru, Rh, Ir and NiAl, derived from measurements (three are those of functionals that match molecular beams, one of them RPBE), the mean absolute error was 0.41 eV (46% of the mean size) in rev-vdW-DF2, 0.50 (55%) in r²SCAN+rVV10, 0.35 (39%) in optB88-vdW and 0.16 (18%) in RPBE. On average rev-vdW-DF2 put the 7 from the gas 0.56 eV (77%) too low, the 5 splittings on the surface 0.29 eV (31%) too low and the 3 recombinations 0.28 eV (22%) too high. In rev-vdW-DF2, 29 differences between them of over 0.2 eV (0.87 on average) were 58% off, and 86% had the right sign. So rev-vdW-DF2 missed our pass mark (0.2 eV and 25%, with differences under 50% off and 85% right in sign). RPBE met it. Trends between faces are barely tested. No measured case had a halogen, a precursor or a large ligand, or was on Mo or a silicide.", "A random 162 steps were searched again on PET-MAD alone, about three times as hard and from another seed. In rev-vdW-DF2 its top was over 0.1 eV lower (about 14% of a typical barrier) in 24, and that much higher in 11. Only 10 of the lower ones were converged saddles that lead to the products, and those were at most 0.5 eV lower.", "As a test of the program alone, VASP made r²SCAN+rVV10 single points on the same structures for 1099 steps of smaller fragments without spin. Its barriers differed from our DFT code's by a mean 0.004 eV (0.6% of their mean size), and by at most 0.03."], "outcome": "The top is a saddle that was converged on DFT's forces, with a negative curvature along its mode. DFT relaxations from its two sides gave the structures before and after it. Those could stop at 0.05 eV/Å, so either may be a shelf and no true minimum.", "top_above_the_reactants_eV": {"rev-vdW-DF2": 1.77, "r²SCAN+rVV10": 1.83, "optB88-vdW": 1.78, "RPBE": 1.83, "range": "0.06 eV, 3% of their mean size (0.06 eV without RPBE)"}, "reaction_energy_eV": {"rev-vdW-DF2": -0.31, "r²SCAN+rVV10": -0.35, "optB88-vdW": -0.35, "RPBE": -0.27, "range": "0.08 eV, 25% of their mean size (0.04 eV without RPBE)", "signs": "agree"}, "rates": {"about": "By transition-state theory, at kT/h over the highest in free energy of the top and the two sides, with no tunnelling, diffusion or count of equivalent paths. Where two fragments meet, a constant is per site, and is to be multiplied by both coverages. The adsorbate's atoms vibrate harmonically on a rigid slab, with imaginary modes and those under 50 cm⁻¹ raised to that, which understates the entropy of what is loosely bound.", "°C": [200, 300, 400], "forward": {"rev-vdW-DF2_zero_point_change_to_the_top_eV": -0.13, "rev-vdW-DF2_prefactor_over_the_top_at_300_°C_per_s": "5.4e+12", "log10_rate_constant_per_s": {"rev-vdW-DF2": [-4.9, -1.7, 0.5], "r²SCAN+rVV10": [-5.5, -2.2, 0.1], "optB88-vdW": [-5.0, -1.8, 0.5], "RPBE": [-5.5, -2.2, 0.1], "range": [0.6, 0.5, 0.4], "range_without_RPBE": [0.6, 0.5, 0.4]}}, "backward": {"rev-vdW-DF2_zero_point_change_to_the_top_eV": -0.01, "rev-vdW-DF2_prefactor_over_the_top_at_300_°C_per_s": "7.4e+12", "log10_rate_constant_per_s": {"rev-vdW-DF2": [-9.2, -5.3, -2.6], "r²SCAN+rVV10": [-10.3, -6.2, -3.4], "optB88-vdW": [-9.8, -5.8, -3.0], "RPBE": [-9.3, -5.4, -2.7], "range": [1.1, 0.9, 0.8], "range_without_RPBE": [1.1, 0.9, 0.8]}}}, "in_rev-vdW-DF2": {"apart": {"C2H5*": "C to 1 Al", "CH2*": "C to 2 Al", "CH3*": "C to 1 Al"}, "along_the_path": {"before": {"eV_against_the_top_on_the_structures_mesh": -1.76, "parting_C1–C4_Å": 1.53, "bonded": "C to 1 Al"}, "top": {"eV_against_the_top_on_the_structures_mesh": 0.0, "parting_C1–C4_Å": 2.3, "bonded": "C to 2 Al; C to 1 Al"}, "after": {"eV_against_the_top_on_the_structures_mesh": -1.27, "parting_C1–C4_Å": 3.31, "bonded": "C to 2 Al; C to 1 Al"}}, "at_the_top": {"bonds_to_the_slab_Å": {"C1–Al(s)": [2.03, 2.14], "C4–Al(s)": [2.27]}, "own_bonds_Å": {"C1–H2": 1.1, "C1–H3": 1.1, "C4–H5": 1.09, "C4–H6": 1.1, "C4–H7": 1.1}, "bader_charge_e": -1.28, "bader_charges_e": {"C1": -1.05, "H2": 0.03, "H3": 0.03, "C4": -0.37, "H5": 0.03, "H6": 0.02, "H7": 0.03}, "work_function_eV": {"clean": 4.21, "with_it": 4.0}, "largest_move_of_a_slab_atom_Å": 0.23, "wavenumbers_cm-1": "469i 33 85 170 207 267 376 541 586 686 849 888 1064 1313 1362 1403 2951 2970 3054 3069 3101", "structure_Å": "C1 0.00 0.00 1.60; H2 0.74 -0.57 2.19; H3 -0.52 0.74 2.23; C4 -1.55 -1.48 2.44; H5 -1.13 -1.06 3.35; H6 -1.33 -2.55 2.36; H7 -2.62 -1.25 2.35; Al(s) -1.18 -1.14 0.23; Al(s) 0.88 0.94 0.03"}}, "run_times": ["a search for a fragment's poses with the learned potential PET-MAD (91 atoms): 189 s on 16 vCPUs (AMD EPYC).", "a search for a step's saddles with the learned potential PET-MAD (91 atoms): 1,729 s on 16 vCPUs (Intel Xeon).", "rev-vdW-DF2 search for a saddle and its ends in our DFT code, with the learned potential PET-MAD choosing the steps (91 atoms): 652 s on 16 vCPUs (AMD EPYC).", "rev-vdW-DF2 relaxation of a slab in our DFT code (84 atoms): 34 s on 16 vCPUs (Intel Xeon).", "rev-vdW-DF2 single point on a slab in our DFT code, with a search for lower electronic states, 3 runs (84 to 91 atoms): 63 to 960 s each on 16 vCPUs (AMD EPYC, Intel Xeon).", "r²SCAN+rVV10 single point on a slab in our DFT code, with a search for lower electronic states, 2 runs (84 to 91 atoms): 99 to 230 s each on 16 vCPUs (AMD EPYC, Intel Xeon).", "optB88-vdW single point on a slab in our DFT code, with a search for lower electronic states, 2 runs (84 to 91 atoms): 56 to 70 s each on 16 vCPUs (AMD EPYC, Intel Xeon).", "RPBE single point on a slab in our DFT code, with a search for lower electronic states, 2 runs (84 to 91 atoms): 31 to 41 s each on 16 vCPUs (AMD EPYC, Intel Xeon).", "searches for saddles and their ends with a learned potential, and not DFT (91 atoms): 28 s on one shared H100.", "rev-vdW-DF2 force constants of an adsorbate by finite differences in our DFT code, 2 runs (91 atoms): 187 to 485 s each on 16 vCPUs (AMD EPYC, Intel Xeon)."]}